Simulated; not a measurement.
{"formula": "MgAl2Se2S2", "space_group": "R-3m", "property": "band gap under pressure", "method": {"name": "r²SCAN+rVV10, from cells of slightly less and more volume with the shape and atoms relaxed, at 0 K", "program": "dft", "known_error": "In our tests of r²SCAN on nine mostly stiff crystals without moments, the gap's dE/d ln V was on average 1.0 eV from the measured one and its dE/dP 7 meV per GPa, though a soft crystal's error per GPa can be many times that."}, "notes": ["Its molecules, chains or layers are only weakly bound to one another, so the modulus, and any slope per GPa, is rough.", "The remaining notes are on the crystal's structure and ground state.", "The gap in r²SCAN+rVV10 is typically 20 to 30% too narrow, by our tests."], "structure": {"cell": {"a": 3.799, "c": 37.658}, "sites": [["Mg", "3a", 0, 0, 0], ["Al", "6c", 0, 0, 0.2403], ["Se", "6c", 0, 0, 0.1218], ["S", "6c", 0, 0, 0.2977]], "relaxed_in": "r²SCAN+rVV10", "starting_structure": "a calculated one, made by putting other elements into a structure from the Materials Project or the Crystallography Open Database and relaxing it with the learned potential PET-OMat"}, "values": {"gap_slope_with_pressure_meV_per_GPa": null, "gap_slope_with_log_volume_eV": null, "least_direct_gap_slope_with_log_volume_eV": -3.17, "hydrostatic_bulk_modulus_GPa": 34.4}, "ground_state": {"method": "r²SCAN+rVV10", "program": "dft", "energy_above_hull_meV_per_atom": 2, "band_gap_eV": 2.81, "magnetic_order": "none"}, "notes_on_the_results": {"notes": ["With 2% less and more volume (steps of 0.02 in ln V), and the shape and atoms relaxed, the pressure changes by +0.79 and −0.59 GPa, which is a bulk modulus of 34.4 GPa. Each 1% of volume changes a by 0.19% and c by 0.62%.", "The r²SCAN+rVV10 gap changes by −18 meV when squeezed and by +7 meV when stretched. Those make no single slope, as the bottom of the conduction bands moves to another k-point when stretched. The squeezed side alone gives a dE/d ln V of 0.92 eV and the stretched side 0.33, and neither counts as a result.", "The least direct gap changes by +67 meV when squeezed and by −60 meV when stretched, so its dE/d ln V is −3.17 eV and its dE/dP is 92.2 meV per GPa."]}, "run_times": {"this_property": ["r²SCAN+rVV10 relaxation in a fixed cell, 7 runs (7 atoms, 256 k-points): from 5 s (2 steps) to 11 s (4 steps) on 16 vCPUs (AMD EPYC), summing to 62 s.", "r²SCAN+rVV10 single point with band energies, 3 runs (7 atoms, 100 k-points): from 5 s (bands at 21 k-points) to 9 s (bands at 20 k-points) on 4 vCPUs (AMD EPYC), summing to 19 s.", "Together these used 18 vCPU-minutes."]}}